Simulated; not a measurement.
{"formula": "Sc3CS2", "space_group": "Immm", "property": "surface energy and work function", "of": {"face": "(0 1 1)", "terminations": ["Sc, with C at 0.63 Å beneath it as cut", "S, with Sc at 0.79 Å beneath it as cut"]}, "method": {"name": "r²SCAN on a slab", "program": "dft", "known_error": "In our r²SCAN tests, work functions were 0.2 eV too low on average and up to 0.7 (37 faces of 16 crystals), and five elements' mean surface energies within 21% of measurement; compounds' are untested."}, "notes": ["The surface stress is rough: in our test on one face of a metal, it went from 0.8 to 1.9 N/m with the mesh and the thickness.", "The cut breaks 19.0 Sc–S (2.55 to 2.72 Å), 19.0 Sc–Sc (3.42 Å) and 4.7 Sc–C (2.52 Å) bonds per nm², for the two new faces together.", "The slab's two sides differ, so its energy and stress are their means, and any pair of numbers is in the order of the terminations.", "The slab is bare and stoichiometric. A learned potential (PET-OMat) chose its cut and starting positions, from which r²SCAN relaxed it, with its middle held. A reconstruction may have been missed, and no other thickness was tried."], "values": {"mean_surface_energy_J_per_m2": 1.38, "work_function_eV": [3.11, 4.95], "mean_tensile_surface_stress_averaged_over_directions_N_per_m": 0.4, "outer_atoms_move_out_from_slab_middle_A": [{"Sc": -0.12}, {"S": -0.03}]}, "structure": {"cell": {"a": 3.489, "b": 5.043, "c": 10.974}, "sites": [["Sc", "2a", 0, 0, 0], ["Sc", "4i", 0, 0, 0.3621], ["C", "2d", 0.5, 0, 0.5], ["S", "4j", 0.5, 0, 0.1725]], "relaxed_in": "r²SCAN", "starting_structure": "a calculated one from the Open Quantum Materials Database", "slab": {"atoms": 18, "thickness_A": 13.7, "surface_cell": {"a": 3.49, "b": 6.29, "gamma": 73.9}}}, "ground_state": {"method": "r²SCAN", "program": "dft", "energy_above_hull_meV_per_atom": 36, "magnetic_order": "none"}, "notes_on_the_results": {"notes": ["Another cut of this face gives 1.25 J/m², as the mean of its two sides.", "The remaining notes are on the crystal's structure and ground state.", "The crystal lies 36 meV per atom above another structure of this formula, one built by analogy with a form of Sc₆C₂OS₃, in space group C2/m."]}, "run_times": {"this_property": ["The learned potential PET-OMat, first guess at the structure, which DFT may not use (6 atoms): 9 s on 4 vCPUs (AMD EPYC).", "The learned potential PET-OMat, screening and relaxations of candidate slabs, 3 runs (at most 112 atoms): from 22 s (1 face) to 2.0 min (14 faces) on 16 vCPUs, summing to 2.8 min.", "r²SCAN relaxation in a fixed cell, 4 runs (cell with vacuum): from 9 s (18 atoms, 88 k-points, 4 steps) to 60 s (36 atoms, 36 k-points, 5 steps) on 16 vCPUs (AMD EPYC), summing to 1.9 min.", "r²SCAN single point, 8 runs: from 10 s (18 atoms, 176 k-points, cell with vacuum) to 63 s (36 atoms, 72 k-points, cell with vacuum) on 16 vCPUs, summing to 3.6 min.", "Together these used 2.2 vCPU-hours.", "These runs were for 4 cuts of its faces together."]}}